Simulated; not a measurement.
{"formula": "Tc2Cl8F", "space_group": "C2/m", "property": "orbital make-up of the electronic states", "method": {"name": "r²SCAN+rVV10, with Löwdin's projections of the states", "program": "our DFT code", "known_error": "In our tests on 61 crystals, our DFT code and VASP agreed within 0.05 eV on a centre and 1 point on a share nine times in ten, but another choice of orbitals often changes a share by 10 to 60% of itself, and typically moves a centre by 0.1 eV, or by 0.3 for an early metal's d and 0.7 for a metal's p."}, "notes": ["Our DFT code projects the states on free atoms' orbitals, made orthogonal by Löwdin's method, and our own script averages over energy, so counts and shares are approximate.", "A shell's centre is the mean energy of the middle 80% of its filled states, over all its element's atoms, and its marks are the means around their 10% and 90% points. Its count includes its share of the bonds, so a formally empty shell has one too.", "What a shell has below the lowest energy that is counted, as in the 2s bands of N, O and F, is left out, so its count can be short.", "Energies are from the Fermi level, and states are counted down to −12 eV. A shell may have gaps between its marks, so its centre is a mean and needn't be a level. Weight in a distant band can pull a mark far out, and the centre too.", "Densities of states are of both spins, and are converged to about 5%, except beside narrow peaks and in dips. Those at the Fermi level are averaged over about 0.1 eV, so beside a steep edge they take in its tail.", "The rest of the states lies in shells that aren't named, such as most elements' outer s, or in no orbital, as between the atoms. Most metals' empty p shells aren't projected on, so their neighbours' counts and shares take in part of that weight.", "The remaining notes are on the crystal's structure and ground state.", "Without a U, r²SCAN+rVV10 can turn an insulating oxide or halide with moments into a metal.", "r²SCAN+rVV10 can give a metal moments that are too large, or that the real one lacks, and can choose the wrong order."], "values": {"filled_shells": {"Tc 4d": {"electrons_per_atom": 5.0, "centre_eV": -3.45, "lower_mark_eV": -5.7, "upper_mark_eV": -0.4}, "Cl 3p": {"electrons_per_atom": 5.2, "centre_eV": -2.62, "lower_mark_eV": -4.7, "upper_mark_eV": -1.0}, "F 2p": {"electrons_per_atom": 5.6, "centre_eV": -5.57, "lower_mark_eV": -7.5, "upper_mark_eV": -2.7}}, "states_at_the_fermi_level_per_eV_per_atom": 0.63, "mean_states_per_eV_per_atom_in_ranges_from_the_fermi_level": {"−1.5 to 0 eV": 0.83, "−0.3 to 0 eV": 0.59, "0 to 0.3 eV": 0.31, "0 to 1.5 eV": 0.2}, "shares_at_the_fermi_level_percent": {"Cl 3p": 60, "Tc 4d": 38, "the rest": 1}, "states_at_the_fermi_level_per_eV_per_atom_of_its_element": {"Tc 4d": 1.32, "Cl 3p": 0.52, "F 2p": 0.023}}, "structure": {"cell": {"a": 10.801, "b": 7.815, "c": 6.785, "beta": 101.31}, "sites": [["Tc", "4i", 0.0813, 0, 0.2941], ["Cl", "4i", 0.144, 0, 0.6438], ["Cl", "4i", 0.2764, 0, 0.2344], ["Cl", "8j", 0.0618, 0.2896, 0.2858], ["F", "2a", 0, 0, 0]], "relaxed_in": "r²SCAN+rVV10", "starting_structure": "a calculated one from the Alexandria database"}, "ground_state": {"method": "r²SCAN+rVV10", "program": "our DFT code", "energy_above_hull_meV_per_atom": 51, "magnetic_order": "antiferromagnetic"}, "notes_on_the_results": {"notes": ["Within 1.5 eV of the Fermi level the density of states, per eV and atom and averaged over about 0.1 eV, is highest (1.80) at −1.30 eV. It stays above half of that from −2.28 to −1.07 eV, which reaches beyond those 1.5 eV. Unaveraged, it is under 0.002, as in a gap or a very light band, from about +0.28 to +1.18 eV.", "The remaining notes are on the crystal's structure and ground state.", "The ground state's Fermi level lies about 0.3 eV below a gap of about 1.0 eV, with 2 holes between them for every 22 atoms."]}, "run_times": {"this_property": ["Our DFT code, r²SCAN+rVV10 single point with density of states (22 atoms, 108 k-points, 605-point k-mesh for the density of states, spin-polarised): 4.2 min on 16 vCPUs (Intel Xeon)."]}}